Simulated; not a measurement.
{"formula": "GaMoO3", "space_group": "C2/c", "property": "dielectric response", "method": {"name": "r²SCAN+U (U = 2.7 eV on Mo) finite displacements for the vibrations and the Born charges, by forces and Berry phases, and HSE06 perturbation theory for the electronic permittivity, at 0 K, in its magnetic order and averaged over that order's domains", "program": "dft", "known_error": "In our tests of this method on magnetic insulators in which HSE06 gave a value, most of them with a U, the electronic permittivity was typically 5% from the measured one (12 crystals, whose mean errors reached 10%), and the static one typically 7% (15, many measured at room temperature, whose mean errors reached 21%), but no tested crystal had a moment on a 4d or 5d metal."}, "notes": ["Perturbation theory here doesn't take r²SCAN with spin, so the electronic permittivity is HSE06's, on the same structure.", "The indices and the reflectance, at normal incidence, hold well below the gap and above the vibrations, and the polarisability is by Clausius and Mossotti's relation. A single permittivity is a mean over directions, and the single index and the reflectance follow from the mean electronic permittivity. The principal indices are listed lowest first, and the birefringence is their spread.", "Tensors have x along a and y in the plane of a and b, and a Born tensor is that of the atom at its site's listed position, with a row for each direction of the field. An element's sites are numbered in the structure's order.", "The listed frequencies are harmonic, at Γ and transverse, with each degenerate set given once. Stability away from Γ wasn't calculated.", "The remaining notes are on the crystal's structure and ground state.", "The gap in r²SCAN+U may be too narrow, but a U on Mo or W can also open a gap in a crystal that is really a metal.", "r²SCAN+U can choose the wrong magnetic order, or give one to a crystal that really has none."], "caution": "The crystal's structure or ground state is in some doubt; see the notes after the results.", "values": {"static_permittivity": 8.3, "electronic_permittivity": 4.12, "ionic_permittivity": 4.18, "refractive_index": 2.03, "principal_refractive_indices": [1.961, 2.044, 2.082], "birefringence": 0.12, "reflectance_below_the_gap": 0.116, "electronic_polarisability_Å3_per_formula_unit": 7.91, "static_permittivity_tensor": [[8.32, 0, -0.01], [0, 8.4, 0], [-0.01, 0, 8.19]], "electronic_permittivity_tensor": [[3.89, 0, -0.11], [0, 4.33, 0], [-0.11, 0, 4.13]], "born_charges_e": [{"site": "Ga", "mean": 3.0, "tensor": [[3.27, -0.08, 0.23], [-0.06, 2.93, -0.5], [0.3, -0.63, 2.81]]}, {"site": "Mo1", "mean": 3.29, "tensor": [[2.81, 0, -0.8], [0, 3.56, 0], [-1.03, 0, 3.49]]}, {"site": "Mo2", "mean": 3.19, "tensor": [[2.72, 0, 0.08], [0, 3.47, 0], [0.32, 0, 3.4]]}, {"site": "O1", "mean": -2.12, "tensor": [[-1.79, 1.01, 0.18], [1.06, -2.27, -0.14], [0.17, -0.31, -2.29]]}, {"site": "O2", "mean": -2.1, "tensor": [[-2.33, -0.04, -0.14], [-0.04, -1.91, -0.05], [-0.15, 0.04, -2.07]]}, {"site": "O3", "mean": -2.02, "tensor": [[-1.92, 0.89, 0.08], [0.97, -2.26, -0.25], [0.04, -0.19, -1.89]]}], "infrared_active_frequencies_cm-1": [127, 159, 168, 184, 193, 208, 220, 225, 278, 279, 289, 310, 341, 394, 403, 426, 427, 450, 481, 482, 561, 618, 620, 719, 724, 756, 797], "permittivity_that_each_adds": [0.02, 0.03, 0.05, 0.01, 0.01, 0.45, 0.17, 0.23, 0.02, 0.0, 0.01, 0.03, 0.07, 0.03, 0.07, 0.59, 0.76, 0.11, 0.08, 0.6, 0.02, 0.04, 0.38, 0.26, 0.12, 0.01, 0.0], "other_optical_frequencies_cm-1": [96, 98, 118, 119, 153, 161, 180, 188, 192, 206, 248, 263, 290, 313, 322, 343, 379, 406, 418, 423, 450, 471, 524, 529, 618, 628, 682, 739, 779, 793], "highest_polar_longitudinal_frequency_cm-1": 806}, "structure": {"cell": {"a": 10.967, "b": 9.061, "c": 5.73, "beta": 114.02}, "sites": [["Ga", "8f", 0.2029, 0.0814, 0.1859], ["Mo", "4e", 0, 0.4068, 0.25], ["Mo", "4e", 0, 0.7631, 0.25], ["O", "8f", 0.1081, 0.2515, 0.1519], ["O", "8f", 0.1114, 0.4129, 0.6647], ["O", "8f", 0.1476, 0.0665, 0.8333]], "relaxed_in": "r²SCAN+U (U = 2.7 eV on Mo)", "starting_structure": "a calculated one from the Alexandria database"}, "ground_state": {"method": "r²SCAN+U", "program": "dft", "energy_above_hull_meV_per_atom": 92, "magnetic_order": "antiferromagnetic"}, "notes_on_the_results": {"notes": ["Of the 4.18 that the ions add to the mean permittivity, 0.76 comes from the vibration at 427 cm⁻¹ (kinetic energy 77% O and 21% Mo), 0.60 from that at 482 cm⁻¹ (83% O and 13% Ga) and 0.59 from that at 426 cm⁻¹ (86% O). The lowest vibration that adds 0.1 or more is at 208 cm⁻¹ (62% O and 31% Mo), and adds 0.45. The polar vibrations' mean frequency, weighted by what each adds and taken over inverse squares, is 341 cm⁻¹. That leaves out those under 168 cm⁻¹, which together add only 0.06.", "The lowest optical vibration's kinetic energy is 44% Ga, 41% Mo and 15% O, and the highest one's 98% O.", "The structure's symmetry forbids piezoelectricity.", "For comparison, the crystal was relaxed again and calculated wholly in PBEsol, with a U of 4.38 eV on Mo. Its volume there is 0.3% smaller. Its gap on the k-mesh is then 1.80 eV. That gives a mean electronic permittivity of 4.35 and a static one of 8.54, with the lowest vibration at 94 cm⁻¹. That relaxation, and any run in PBEsol with phonons or Berry phases, count in this record's times, but not in its values.", "The remaining notes are on the crystal's structure and ground state.", "The crystal lies 92 meV per atom above another structure of this formula, one from our own calculations in space group C2/m.", "In its magnetic order, a distortion strains the crystal by up to 0.8% and shifts atoms by up to 0.03 Å, which is averaged out in the structure that is given.", "A U works against bonds between atoms of Mo or W, and favours moments in their place. In this crystal, atoms of Mo or W have moments, and their polyhedra share edges or faces. Not all such neighbours really bond. But if these do, their moments, their couplings and the gap may be false, and a form with shorter bonds may be more stable. An oxide may also seem much more stable than it is: of 36 with such moments, the U lowered the energy above the hull in 28, and by over 100 meV per atom in 11."]}, "run_times": {"this_property": ["r²SCAN+U finite-difference Γ-point phonons with their ground state (40 atoms, 36 k-points, spin-polarised): 64 min on 16 vCPUs (Intel Xeon).", "r²SCAN+U single point with Berry-phase polarisation, 61 runs (40 atoms, 48 k-points, spin-polarised): 51 s to 3.4 min each on 16 vCPUs, summing to 2.0 h.", "HSE06 single point (40 atoms, 12 k-points, spin-polarised): 18 min on 16 vCPUs (Intel Xeon).", "HSE06 DFPT permittivity and Born charges with their ground state (40 atoms, 12 k-points, further k-points of its own for the field's response, spin-polarised): 35 min on 32 vCPUs (Intel Xeon).", "PBEsol+U single point, 2 runs (40 atoms, spin-polarised): 11 s (18 k-points) and 32 s (80 k-points) on 16 vCPUs (AMD EPYC).", "PBEsol+U relaxation (40 atoms, 18 k-points, spin-polarised, 5 steps): 26 s on 16 vCPUs (AMD EPYC).", "PBEsol+U single point with band energies, 2 runs (40 atoms, 80 k-points, spin-polarised): 58 s (bands at 30 k-points) and 85 s (bands at 93 k-points) on 16 vCPUs (AMD EPYC).", "PBEsol+U DFPT Γ-point phonons, permittivity and Born charges with their ground state (40 atoms, 36 k-points, further k-points of its own for the field's response, spin-polarised): 23 min on 16 vCPUs (AMD EPYC).", "Together these used 79 vCPU-hours."]}}